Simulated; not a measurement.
{"formula": "Zn2SnSe4", "space_group": "I-4", "property": "Pockels effect", "method": {"name": "r²SCAN perturbation theory for χ⁽²⁾, the Raman tensors and the Born charges, and r²SCAN+rVV10 finite displacements for the vibrations at Γ, in a clamped cell at 0 K and at low optical frequency", "program": "The DFT code, with our own scripts for combining those by Veithen, Gonze and Ghosez's formula", "known_error": "In our tests on three crystals whose gaps in r²SCAN are under 1.5 eV, CdSe's r was 0.9 times the measured one, GaAs's 1.4 times, and CuCl's had the wrong sign."}, "notes": ["r is in Voigt's notation, with x, y and z along a, b and c. Symmetry gives the entries that aren't listed, and all change sign in the inverted crystal.", "Each largest value is over all polarisations of the light and directions of the field. The field's sense, which isn't given, is the one that makes r positive, and its parts' signs follow that.", "A field E changes the refractive index n by −n³rE/2.", "The values leave out spin–orbit coupling.", "The remaining notes are on the crystal's structure and ground state.", "The gap in r²SCAN+rVV10 is typically 20 to 30% too narrow, by our tests.", "With spin–orbit coupling a gap in r²SCAN+rVV10 is usually too narrow, so it needn't be nearer the real one than the gap without."], "structure": {"cell": {"a": 5.586, "c": 11.244}, "sites": [["Zn", "2a", 0, 0, 0], ["Zn", "2c", 0, 0.5, 0.25], ["Sn", "2b", 0, 0, 0.5], ["Se", "8g", 0.2277, 0.2586, 0.8634]], "relaxed_in": "r²SCAN+rVV10", "starting_structure": "a calculated one from the Alexandria database"}, "values": {"largest_r_pm_per_V": 5.12, "largest_n3r_pm_per_V": 99.8, "largest_n3r_over_the_permittivity_along_the_field_pm_per_V": 9.6, "of_the_largest_r": {"light_polarised": "at θ = 54° from z and φ = 40° from x", "field": "at θ = 57° from z and φ = 34° from x", "electrons_part_pm_per_V": 4.54, "ions_part_pm_per_V": 0.57, "clamped_permittivity_along_the_field": 10.4, "vibrations_that_give_most": [{"frequency_cm-1": 71, "part_pm_per_V": 0.75, "kinetic_energy": "53% on Se, 34% on Zn and 13% on Sn"}, {"frequency_cm-1": 227, "part_pm_per_V": -0.52, "kinetic_energy": "58% on Se and 42% on Sn"}]}, "r_pm_per_V": {"r41": 4.31, "r63": 4.23, "r51": 1.24, "r13": 0.81}, "electrons_parts_pm_per_V": {"r41": 3.89, "r63": 3.92, "r51": 0.66, "r13": 0.67}, "ions_parts_pm_per_V": {"r41": 0.42, "r63": 0.31, "r51": 0.58, "r13": 0.14}, "refractive_indices_for_light_polarised": {"across c": 2.688, "along c": 2.699}}, "ground_state": {"method": "r²SCAN+rVV10", "program": "dft", "energy_above_hull_meV_per_atom": 27, "magnetic_order": "none"}, "notes_on_the_results": {"notes": ["The electrons' response keeps r²SCAN's own gap, which is about 1.3 eV on its k-mesh, though a mesh can miss the band edges. The cell is clamped, as above its acoustic resonances, so the part that a piezoelectric strain adds is left out.", "The product n³r is largest for about the same light and field as r.", "The ratio of n³r to the clamped permittivity along the field is largest for about the same light and field as r."]}, "run_times": {"this_property": ["r²SCAN DFPT Raman tensors and χ⁽²⁾ with their ground state (7 atoms, 4×4×4 k-mesh, 9×9×9 k-mesh for the density and further k-points of its own for the field's response): 9.4 min on 16 vCPUs (Intel Xeon).", "r²SCAN+rVV10 finite-difference Γ-point phonons with their ground state (7 atoms, 128 k-points): 71 s on 16 vCPUs (Intel Xeon).", "r²SCAN DFPT permittivity and Born charges with their ground state (7 atoms, 128 k-points, further k-points of its own for the field's response): 29 s on 16 vCPUs (AMD EPYC).", "Together these used 3.0 vCPU-hours."]}}